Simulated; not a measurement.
{"formula": "GaN", "space_group": "F-43m", "property": "the electronic and static permittivities, Born charges and optical vibrations at Γ", "method": {"name": "the dielectric response, starting from the crystal as relaxed in B3LYP", "program": "our DFT code", "run_in": "B3LYP", "by_quantity": ["birefringence: B3LYP, of the electrons alone, at long wavelengths; in size", "refractive index: B3LYP, of the electrons alone, at long wavelengths"], "in_general": "Perturbation theory gives the electronic permittivity and, except in most magnets, the Born charges. Where it can't take the ground state's functional, another stands in. Harmonic vibrations give the ions' part. Against measurements, r²SCAN's electronic permittivity was typically 5% off (HSE06's 2%), at worst 31% high or 66% low, and the top frequency 3%. Across 120 crystals, r²SCAN's static permittivity was typically 4% off below 20, and 21% above. Our DFT code gives the electrons' response and force constants. A repeat uses VASP. Our own scripts take slopes where runs give only forces or Berry phases, impose symmetry and sum rules, find the modes, and apply Gonze and Lee's formulas."}, "caution": "Some of these results are doubtful; see the notes after them.", "structure": {"cell": {"a": 4.537}, "sites": [["Ga", "4a", 0, 0, 0], ["N", "4c", 0.25, 0.25, 0.25]], "relaxed_in": "B3LYP", "starting_structure": "a calculated one from the Open Quantum Materials Database"}, "values": {"electronic_permittivity": 5.26, "static_permittivity": 9.9, "refractive_index": 2.293, "birefringence": 0, "lowest_optical_vibration_at_Γ_in_cm⁻¹": 532, "highest_vibration_at_Γ_without_the_longitudinal_shift_in_cm⁻¹": 532, "highest_vibration_at_Γ_with_the_longitudinal_shift_in_cm⁻¹": 730}, "notes_on_the_results": {"notes": ["Our DFT code calculated the response to a field and the vibrations at Γ by perturbation theory in B3LYP, for the relaxed crystal. The field's k-mesh was a little too coarse. So the response is corrected by two thirds of the change that r²SCAN shows from that mesh to a converged one, since HSE06's electronic permittivity changed by about that share in our tests. Uncorrected, its mean is 5.23.", "Electronic permittivity ε∞, with the ions held: 5.26. Well below the gap and above the vibrations, the mean gives a refractive index of 2.293.", "Born charges in e, as means over directions: Ga +2.70, N −2.70.", "Static permittivity, with the ions free and the cell held: 9.90. The ions' part comes from the vibration at 532 cm⁻¹, whose kinetic energy is 83% N and 17% Ga.", "Optical vibrations at Γ, without the longitudinal shift, in cm⁻¹: 532* (×3). Those marked * are infrared-active. With the field that a long polar wave brings, the highest frequency in any direction is 730 cm⁻¹."], "on_the_method": {"caveats": ["Our DFT code calculated the response to a field and the vibrations at Γ by perturbation theory in B3LYP, for the relaxed crystal. The field's k-mesh was a little too coarse. So the response is corrected by two thirds of the change that r²SCAN shows from that mesh to a converged one, since HSE06's electronic permittivity changed by about that share in our tests."]}}, "run_times": {"this_calculation": ["Our DFT code, B3LYP DFPT Γ-point phonons with their ground state (2 atoms, 9×9×9 k-mesh): 53 s on 16 vCPUs (AMD EPYC).", "Our DFT code, B3LYP single point (2 atoms, 6×6×6 k-mesh): 5 s on 16 vCPUs (AMD EPYC).", "Our DFT code, B3LYP DFPT permittivity and Born charges with their ground state, 2 runs (2 atoms): 10 s (6×6×6 k-mesh) and 34 s (9×9×9 k-mesh) on 16 vCPUs.", "Our DFT code, r²SCAN DFPT permittivity and Born charges with their ground state, 2 runs (2 atoms, 9×9×9 k-mesh): 9 s and 27 s (10×10×10 k-mesh for the field's response in a reduced basis) on 4 vCPUs (AMD EPYC).", "Together these used 30 vCPU-minutes."]}}